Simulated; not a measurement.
{"formula": "BiMn2Cl8", "space_group": "P-1", "property": "altermagnetism and spin splitting", "method": {"name": "r²SCAN+U+rVV10 (U = 1.7 eV on Mn)", "program": "dft", "known_error": "Its classing of a given order agreed with a second analysis for all 137 antiferromagnets in our tests, so it is as sure as the calculated order and structure."}, "notes": ["The values leave out spin–orbit coupling.", "The remaining notes are on the crystal's structure and ground state.", "In our tests on five chlorides and bromides, the gap in r²SCAN with a U was up to 1.5 eV too narrow.", "r²SCAN+U+rVV10 can choose the wrong magnetic order, or give one to a crystal that really has none."], "values": {"is_altermagnet": false, "largest_spin_moment_within_a_sphere_μB": 4.13}, "structure": {"cell": {"a": 3.784, "b": 8.884, "c": 8.976, "alpha": 91.03, "beta": 99.43, "gamma": 94}, "sites": [["Bi", "1a", 0, 0, 0], ["Mn", "2i", 0.2368, 0.3333, 0.4028], ["Cl", "2i", 0.102, 0.2803, 0.1379], ["Cl", "2i", 0.2318, 0.8232, 0.5295], ["Cl", "2i", 0.3327, 0.4639, 0.6508], ["Cl", "2i", 0.446, 0.1081, 0.8143]], "relaxed_in": "r²SCAN+U+rVV10 (U = 1.7 eV on Mn)", "starting_structure": "a calculated one from the Alexandria database"}, "ground_state": {"method": "r²SCAN+U+rVV10", "program": "dft", "energy_above_hull_meV_per_atom": 58, "magnetic_order": "antiferromagnetic"}, "notes_on_the_results": {"notes": ["In the calculated order, spins are parallel out to 3.69 Å, and opposed in all of the Mn–Mn pairs at 3.78 Å and in all at 4.08 Å. The real crystal's pattern can be another.", "It isn't an altermagnet, since a translation takes one spin's atoms to the other's, which makes the two spins' bands the same at every k-point. None of the orders that were searched is one."]}}